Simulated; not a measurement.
{"film": "amorphous Al₂O₃", "guest": "Na", "method": "Plane-wave PAW DFT in our DFT code, at Γ, in fixed periodic cells with one added atom of the guest. Many starts were proposed by a learned potential, and r²SCAN found every structure here, with a cutoff of 330 eV, coarse grids and a held total spin. Energies are single points at those structures, with a free spin and the program's search for lower electronic states, in r²SCAN, r²SCAN+rVV10 and PBEsol at 570 eV, and in HSE06 and DD-PBE0 at 510 eV. (The cutoffs are smooth, and the program's warnings quote their upper ends, 10% higher.) Another method may prefer another site, spin or path than r²SCAN's. DD-PBE0 is PBE0 with 1/ε∞ of exact exchange, here 0.36. A full shell with a wide gap was tested for a magnetic state only in r²SCAN. There is no spin–orbit coupling, and no thermal or zero-point term. A cell's highest filled and lowest empty Kohn–Sham levels are given where they lie at the guest, shifted for its images, which can put them outside the gap.", "cells": "The film is modelled by 6 periodic cells, with no surface, which were chosen from 8 for a low energy and a wide gap. First the learned potential PET-MAD-S 1.6 quenched them from the melt at a median rate of about 60 K/ps, with springs to keep hot anions from pairing. r²SCAN, in an earlier build of our DFT code, then aged each by keeping whichever of over 100 local disturbances lowered it, and r²SCAN+rVV10 relaxed it to zero stress. This record uses 4 of them.", "check_against_measurements": "We found no measured energy of solution or charge level to check these against. Ten ions' bonds in silica, two silicate glasses and As₂Se₃ were a mean of 3.7% from those in X-ray absorption, and mostly too long, which missed our mark of 3%. The measured ions have compensating charges nearby, which these lack, and six are in a glass of another composition.", "known_errors": "Cells scatter by a median 0.14 eV, and in 10 trials another seed's first search moved the stablest energy by a mean of 0.15 eV (each about 6% of a typical one), and at worst by 0.65 eV. In cells four times as large, 9 energies at charge +1 moved by a mean of 0.02 eV (about 1%), 16 at +2 by 0.10 eV (2%), and 10 at higher charges by 0.25 eV (5%), and at worst by 0.53 eV. About a tenth of charged sites have a potential that is centred away from the guest, and can be further off. VASP's r²SCAN, at the same structures, differed from 21 energies of solution by a mean of 0.04 eV (1.5%). A search twice as hard found a site over 0.1 eV lower for 16 of 81 charges, and ended that much higher for 3. Real films have rarer and deeper sites, and other defects, than a few small cells do, and their density may differ.", "film_alone": {"atoms_in_a_cell": {"Al": 44, "O": 66}, "density_g_per_cm3": 3.18, "r²SCAN_permittivity_at_Γ_as_a_median_of_three_cells": {"static": 7.99, "optical": 2.79}, "gap_at_Γ_eV": {"r²SCAN": 4.46, "r²SCAN+rVV10": 4.38, "PBEsol": 3.7, "HSE06": 5.53, "DD-PBE0": 7.41}}, "definitions": "An energy of solution is that of moving one atom from its own crystal (bcc Na, relaxed in each semilocal method on a dense mesh), or from the vacuum, to the lowest site found in a cell. Any electrons go to or from the middle of that method's gap. A real contact sets another Fermi level, and each eV higher adds the charge × 1 eV, so a negative energy needn't mean that the metal dissolves. A charge is the whole cell's, and needn't be the guest's oxidation state. Its images are corrected by Kumagai and Oba's scheme. Charges from 0 to +1 were tried. A learned potential relaxed over 100 starts in a cell, in its voids and its bonds, and at each charge r²SCAN relaxed the lowest few and some others. The guest replaces no atom, so a slow reaction with the film could end lower. A charge has values only if r²SCAN leaves no loose electron, hole or spin in the film in at least half of the cells, though the film's own bonds may take up or give a pair of electrons. A level under 0 or over the gap lies in a band. Two of the film's atoms count as bonded up to 0.33 Å over their covalent radii's sum, unless both are Si, Ge, B or P and they share two or more N, O or C neighbours. A bond is listed as broken or made only if their distance also changes by over 0.5 Å, and a metal's contacts with metals, Si or Ge aren't listed.", "stablest_charge_at_mid-gap": {"r²SCAN": "+1", "r²SCAN+rVV10": "+1", "PBEsol": "+1", "HSE06": "+1", "DD-PBE0": "+1"}, "its_mean_energy_of_solution_eV": {"from_its_crystal": {"r²SCAN": -1.55, "r²SCAN+rVV10": -1.7, "PBEsol": -1.51}, "from_the_free_atom": {"r²SCAN": -2.63, "r²SCAN+rVV10": -2.84, "PBEsol": -2.66, "HSE06": -2.72, "DD-PBE0": -2.98}}, "references'_moments_μB": {"the_free_atom": 1.0}, "methods_agree_on": {"the_sign_from_its_crystal": true, "the_sign_from_the_free_atom": true}, "by_charge": {"+1": {"mean_from_its_crystal_eV": {"r²SCAN": -1.55, "r²SCAN+rVV10": -1.7, "PBEsol": -1.51}, "mean_from_the_free_atom_eV": {"r²SCAN": -2.63, "r²SCAN+rVV10": -2.84, "PBEsol": -2.66, "HSE06": -2.72, "DD-PBE0": -2.98}, "r²SCAN_lowest_sites": {"cell 1": {"from_its_crystal_eV": -1.89, "charge_correction_in_that_eV": 0.17, "film's_bonds_changed": {"broken": {"Al–O": 1}, "made": {"Al–O": 1}}, "neighbours_Å": "O 2.34, O 2.38, O 2.47, O 2.47, O 2.48, O 2.90", "guest's_Bader_charge_e": 0.89, "cell's_moment_μB": 0, "atoms_within_3.6_Å_of_the_guest_xyz": "O 1.34 -1.69 0.90; O 0.27 1.29 -1.98; O 1.26 2.06 0.54; O -2.00 -0.44 1.39; O -2.03 0.21 -1.40; O 2.84 0.21 -0.54; Al -2.88 0.43 0.05; Al 0.76 2.68 -1.01; O 1.67 -0.93 -2.29; Al 2.49 -1.57 -0.70; Al -1.39 1.28 -2.56; Al 0.24 -3.06 1.26; Al 2.97 1.46 0.72; Al 2.02 0.85 -2.63; O -0.87 3.29 -0.60; Al -2.89 -1.99 0.79"}, "cell 2": {"from_its_crystal_eV": -1.35, "charge_correction_in_that_eV": 0.25, "film's_bonds_changed": "none", "neighbours_Å": "O 2.21, O 2.25, O 2.30, O 2.42, O 2.73", "guest's_Bader_charge_e": 0.87, "cell's_moment_μB": 0, "atoms_within_3.6_Å_of_the_guest_xyz": "O -1.37 1.38 -1.06; O -0.67 -1.96 -0.88; O 2.25 0.36 0.30; O -0.34 -1.22 2.06; O -2.26 0.64 1.38; Al -1.03 0.37 2.57; Al 0.06 -2.82 0.53; Al 2.34 1.69 -0.93; O 1.73 -2.51 -0.07; O 1.07 2.86 -0.87; Al -2.44 2.11 0.31; Al -1.70 0.75 -2.71; Al 3.11 -1.28 0.20; Al -0.72 -1.92 -2.69; O -0.45 2.09 2.72; Al -2.45 -2.33 -0.74; Al -0.60 3.06 -1.59; O -2.47 -1.23 -2.23"}, "cell 3": {"from_its_crystal_eV": -1.68, "charge_correction_in_that_eV": 0.23, "film's_bonds_changed": "none", "neighbours_Å": "O 2.21, O 2.22, O 2.31, O 2.33, O 2.36, O 2.40, O 2.65", "guest's_Bader_charge_e": 0.86, "cell's_moment_μB": 0, "highest_filled_level": {"over_the_film's_valence_edge_eV": -0.68, "share_on_the_guest": 0.01}, "atoms_within_3.6_Å_of_the_guest_xyz": "O -0.04 -1.97 1.01; O -0.24 2.15 0.48; O 2.13 0.70 -0.55; O 0.74 -1.59 -1.54; O -2.09 -0.23 1.07; O -1.81 -0.46 -1.51; O 1.26 -0.08 2.33; Al -1.85 1.64 1.03; Al 2.57 0.26 1.18; Al 2.19 -0.61 -1.77; Al -0.78 -1.56 -2.47; Al 0.22 -3.05 -0.40; Al -1.71 -2.05 1.76; Al -3.05 -1.03 -0.29; O 0.74 2.20 -2.36; Al -2.33 1.10 -2.09; O -2.55 2.03 -0.65; Al 0.65 -1.73 2.76; Al 0.86 3.02 1.43; O 3.12 -1.34 0.75; Al 2.15 2.47 -1.22; O -1.37 1.69 2.80"}, "cell 4": {"from_its_crystal_eV": -1.29, "charge_correction_in_that_eV": 0.22, "film's_bonds_changed": "none", "neighbours_Å": "O 2.26, O 2.28, O 2.42, O 2.42, O 2.57, O 2.66, O 2.81, O 2.87", "guest's_Bader_charge_e": 0.87, "cell's_moment_μB": 0, "atoms_within_3.6_Å_of_the_guest_xyz": "O 1.26 0.07 1.87; O 1.77 -1.29 -0.62; O -0.34 2.40 0.02; O -0.83 -1.51 1.71; O -0.58 -0.85 -2.35; O 2.10 1.63 -0.17; O -2.29 0.95 1.31; Al -2.00 2.01 -0.04; O -2.41 0.83 -1.32; Al -2.38 -0.78 1.41; Al 2.69 0.22 -1.08; Al 1.71 1.85 1.67; Al -2.27 -1.09 -1.70; Al 0.93 2.75 -1.08; Al 1.26 -1.53 -2.40; Al 0.41 -0.99 3.01; Al 1.83 -2.52 0.79; O 1.90 0.23 -2.65; O -2.91 -1.54 -0.10"}}}}, "charges_with_no_value": {"0": "In r²SCAN an electron lies in the film, away from the guest, in most or all of the cells."}, "run_times": ["the guest's starting places, by geometry alone, 4 runs: 6 to 7 s each on 4 vCPUs (AMD EPYC).", "relaxations with a learned potential, and not DFT, 16 runs (111 atoms): 6 to 18 s each on one shared H100.", "relaxations at each charge, in r²SCAN at the searches' cutoff, in our DFT code, 4 runs (111 atoms): 345 to 460 s each on 8 vCPUs (AMD EPYC, Intel Xeon).", "single points in r²SCAN, then r²SCAN+rVV10, then PBEsol, with the search for lower states, in our DFT code, 8 runs (110 to 111 atoms): 32 to 77 s each on 8 vCPUs (AMD EPYC, Intel Xeon).", "single points in HSE06, then DD-PBE0, with the search for lower states, in our DFT code, 8 runs (110 to 111 atoms): 12 to 22 s each on one H200.", "relaxations of the film with the guest taken out, in r²SCAN at the searches' cutoff, in our DFT code, 4 runs (110 atoms): 30 to 49 s each on 4 vCPUs (AMD EPYC).", "single points in r²SCAN, with the search for lower states, in our DFT code (110 atoms): 40 s on 8 vCPUs (AMD EPYC).", "the free atom in r²SCAN, in our DFT code (1 atoms): 24 s on 8 vCPUs (AMD EPYC).", "the free atom in r²SCAN+rVV10, in our DFT code (1 atoms): 30 s on 8 vCPUs (AMD EPYC).", "the free atom in PBEsol, in our DFT code (1 atoms): 10 s on 8 vCPUs (AMD EPYC).", "the free atom in HSE06, in our DFT code (1 atoms): 23 s on 8 vCPUs (AMD EPYC).", "the free atom in DD-PBE0, in our DFT code (1 atoms): 23 s on 8 vCPUs (AMD EPYC).", "the guest's own crystal, relaxed in r²SCAN, in our DFT code (1 atoms): 10 s on 8 vCPUs (AMD EPYC).", "the guest's own crystal, relaxed in r²SCAN+rVV10, in our DFT code (1 atoms): 10 s on 8 vCPUs (AMD EPYC).", "the guest's own crystal, relaxed in PBEsol, in our DFT code (1 atoms): 8 s on 8 vCPUs (AMD EPYC)."]}